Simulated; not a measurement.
{"formula": "SrLa2O4", "space_group": "Fd-3m", "property": "relaxed structure and formation energy", "method": {"name": "r²SCAN", "program": "dft", "known_error": "On oxides and halides in our tests, it missed measured formation enthalpies by 0.07 eV per atom and volumes by 1% on average. Its competing phases and elements may have used any of our builds. Put on one zero, their energies agreed within 0.13 meV per atom in nine of ten, but about one magnetic run in fifty ended in another state."}, "notes": ["A learned potential took the relaxation's first steps, and DFT finished it. No distortion of lower symmetry was looked for, except any that an order of spins or orbitals brings, so the crystal may be unstable against one.", "The hull is built from a list of measured and predicted phases of these elements, in the same method. Most of those were relaxed by a learned potential and then loosely by DFT, which in a few left the potential's cell as it was.", "The formation energy is relative to fcc Sr (ferromagnetic in r²SCAN, unlike the real metal; the moments lower that metal by about 8 meV per Sr atom), double hcp La and O₂ molecules.", "The relaxed crystal is itself among the listed phases, one from the Materials Project.", "The gap in r²SCAN is typically 20 to 30% too narrow, by our tests."], "values": {"formation_energy_eV_per_atom": -3.408, "energy_above_hull_meV_per_atom": 72, "cohesive_energy_eV_per_atom": 6.41, "band_gap_eV": 4.25, "gap_is_direct": true, "least_direct_gap_eV": 4.25, "density_g_per_cm3": 5.19, "volume_Å3_per_atom": 19.63, "magnetic_order": "none", "dimensions_of_bonding": 3, "is_polar": false, "nearest_neighbours_Å": {"La–O": 2.44, "Sr–O": 2.48}, "neighbours": {"Sr": "4 O at 2.48 Å [SrO₄ tetrahedron]", "La": "6 O at 2.44 Å [LaO₆ octahedron, angles 83 to 97°]", "O": "3 La at 2.44 Å and 1 Sr at 2.48 Å"}, "shortest_distances_of_other_pairs_Å": {"La–La": 3.65}, "lowest_mixture_of_other_formulas": [{"formula": "La2O3", "space_group": "P-3m1", "share_of_atoms": 0.714, "formation_energy_eV_per_atom": -3.683, "structure_is_from": "the Materials Project"}, {"formula": "SrO", "space_group": "Fm-3m", "share_of_atoms": 0.286, "formation_energy_eV_per_atom": -2.976, "structure_is_from": "the Materials Project"}], "energy_above_that_mixture_meV_per_atom": 72}, "structure": {"origin_choice": 2, "cell": {"a": 10.321}, "sites": [["Sr", "8a", 0.125, 0.125, 0.125], ["La", "16d", 0.5, 0.5, 0.5], ["O", "32e", 0.264, 0.264, 0.264]], "relaxed_in": "r²SCAN", "before_relaxation": {"source": "a calculated one from the Materials Project", "space_group": "Fd-3m", "origin_choice": 2, "cell": {"a": 10.351}, "sites": [["Sr", "8a", 0.125, 0.125, 0.125], ["La", "16d", 0.5, 0.5, 0.5], ["O", "32e", 0.2645, 0.2645, 0.2645]]}}, "notes_on_the_results": {"notes": ["Through its 4 O, Sr shares corners with 12 La. Through its 6 O, La shares edges with 6 La, and corners with 6 Sr.", "Another structure of this formula, one from the Materials Project in space group Pnma, lies 30 meV per atom below the crystal. That structure has a formation energy of −3.438 eV per atom and 16.7 Å³ per atom, and is listed with 28 atoms in its primitive cell. On its own mesh of k-points, that structure's gap is 3.7 eV in r²SCAN.", "No moments survive from a start with parallel spins.", "The band gap is direct, at Γ."]}, "run_times": {"relaxation_and_ground_state": ["The learned potential PET-MAD, first guess at the structure, which DFT may not use (14 atoms): 16 s on 4 vCPUs (AMD EPYC).", "r²SCAN single point, 2 runs (14 atoms): 10 s (4×4×4 k-mesh, spin-polarised) and 11 s (5×5×5 k-mesh) on 4 vCPUs (Intel Xeon).", "r²SCAN relaxation (14 atoms, 4×4×4 k-mesh, 4 steps): 7 s on 4 vCPUs (AMD EPYC 9R45).", "r²SCAN single point with band energies, 2 runs (14 atoms, 4×4×4 k-mesh): 5 s (bands at 2 k-points) and 7 s (bands at 20 k-points) on 4 vCPUs.", "Together these used 3.7 vCPU-minutes."]}}